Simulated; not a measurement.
{"formula": "InSiAs", "space_group": "Imm2", "property": "orbital make-up of the electronic states", "method": {"name": "r²SCAN+rVV10, with Löwdin's projections of the states", "program": "our DFT code", "known_error": "In our tests on 61 crystals, our DFT code and VASP agreed within 0.05 eV on a centre and 1 point on a share nine times in ten, but another choice of orbitals often changes a share by 10 to 60% of itself, and typically moves a centre by 0.1 eV, or by 0.3 for an early metal's d and 0.7 for a metal's p."}, "notes": ["Our DFT code projects the states on free atoms' orbitals, made orthogonal by Löwdin's method, and our own script averages over energy, so counts and shares are approximate.", "A shell's centre is the mean energy of the middle 80% of its filled states, over all its element's atoms, and its marks are the means around their 10% and 90% points. Its count includes its share of the bonds, so a formally empty shell has one too.", "Energies are from the valence-band top, and states are counted down to −17 eV. A shell may have gaps between its marks, so its centre is a mean and needn't be a level. Weight in a distant band can pull a mark far out, and the centre too.", "The shares of the highest filled and the lowest empty state are means over any states that are degenerate with them. Those within 0.3 eV can differ, since a flatter band nearby can outweigh that state.", "The rest of the states lies in shells that aren't named, such as most elements' outer s, or in no orbital, as between the atoms.", "These states are calculated without spin–orbit coupling, which would split In 5p."], "caution": "The crystal's structure or ground state is in some doubt; see the notes after the results.", "values": {"filled_shells": {"In 5s": {"electrons_per_atom": 1.1, "centre_eV": -6.05, "lower_mark_eV": -10.9, "upper_mark_eV": -2.9}, "In 5p": {"electrons_per_atom": 1.7, "centre_eV": null, "lower_mark_eV": null, "upper_mark_eV": -1.1}, "Si 3p": {"electrons_per_atom": 2.7, "centre_eV": -3.63, "lower_mark_eV": null, "upper_mark_eV": -1.2}, "As 4s": {"electrons_per_atom": 1.5, "centre_eV": -11.15, "lower_mark_eV": -13.0, "upper_mark_eV": -6.4}, "As 4p": {"electrons_per_atom": 3.7, "centre_eV": -3.13, "lower_mark_eV": -6.5, "upper_mark_eV": -1.0}}, "shares_within_0.3_eV_of_the_valence_band_top_percent": {"As 4p": 63, "Si 3p": 23, "In 5p": 10, "the rest": 3}, "shares_within_0.3_eV_of_the_conduction_band_bottom_percent": {"Si 3p": 33, "In 5p": 19, "As 4s": 10, "In 5s": 5, "As 4p": 3, "the rest": 31}, "shares_of_the_highest_filled_state_percent": {"As 4p": 68, "Si 3p": 22, "In 5p": 7, "the rest": 3}, "shares_of_the_lowest_empty_state_percent": {"Si 3p": 29, "In 5p": 24, "As 4s": 9, "As 4p": 2, "In 5s": 1, "the rest": 36}}, "structure": {"cell": {"a": 4.079, "b": 12.426, "c": 5.942}, "sites": [["In", "4d", 0, 0.1576, 0], ["Si", "2a", 0, 0, 0.2834], ["Si", "2b", 0, 0.5, 0.9952], ["As", "4d", 0, 0.3431, 0.2215]], "relaxed_in": "r²SCAN+rVV10", "starting_structure": "a calculated one from the Alexandria database"}, "ground_state": {"method": "r²SCAN+rVV10", "program": "our DFT code", "energy_above_hull_meV_per_atom": 93, "magnetic_order": "none"}, "notes_on_the_results": {"notes": ["Part of In 5p lies far down, among the s bands, which pull its lower mark down to −11.4 eV, and can pull its centre too, which comes out at −4.10 eV, so neither is given as a value.", "Part of Si 3p lies far down, among the s bands, which pull its lower mark down to −8.8 eV, so that isn't given as a value.", "The remaining notes are on the crystal's structure and ground state.", "At its size, the gap in r²SCAN+rVV10 is typically 20 to 40% too narrow, by our tests, and can be under half the real one."]}, "run_times": {"this_property": ["Our DFT code, r²SCAN+rVV10 single point with density of states (6 atoms, 8×8×8 k-mesh, 14×14×14 k-mesh for the density of states): 23 s on 16 vCPUs (AMD EPYC)."]}}